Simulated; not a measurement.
{"material": "amorphous As₃₀Se₄₅Te₂₅", "family": "infrared chalcogenide glasses", "design": {"base": "Se", "second": "As", "second_percent": 30, "third": "Te", "third_percent": 25, "fourth": null, "fourth_percent": 0}, "nominal_atomic_percent": {"As": 30.0, "Se": 45.0, "Te": 25.0}, "method": "One cell of this glass, which learned potentials quenched from the melt and DFT then relaxed. One cell's values scatter about the glass's. The melts were cooled under a load, which was chosen to bring six trial glasses near their measured densities. So fast a quench leaves more disorder than a real glass has, and the composition may really crystallise or unmix. VASP then calculated the cells in r²SCAN+rVV10 at one k-point, without spin. A cell counts as relaxed if no force is over 0.15 eV/Å. A learned potential proposes how the ions follow a strain or a field, and directions in which it slides are pinned. That can leave one cell's modulus a fifth too high. The moduli are Voigt's averages, an upper bound. Neighbours are counted within 0.4 Å of the sum of their covalent radii but not across four-membered rings, and their means are over the atoms. The mean bond length averages each kind of bond's median. The formation energy is from the elements' crystals and molecules, whose runs had their own cutoff and k-meshes, with no correction. The electrons' responses are plain r²SCAN's. The spectrum is of independent electrons on a finer mesh, with the empty bands raised by HSE06's shift. Tauc's line is fitted where α is 100,000 to 400,000 per cm. The index is at 1550 nm, from that spectrum alone. The index leaves out the defects' absorption, below the Tauc gap or under 0.25 eV in r²SCAN. A nearly gapless cell's index can be a fifth from the others'.", "check_against_measurements": {"summary": "Against measurements on chalcogenide films and glasses, this method's mean error, and its root-mean-square error in a change, were: density 3% low and 4% (32 cases, and 1 with no value); Young's modulus 14% low and 20% (32 cases); index 7% high and 11% (18 cases); dielectric constant κ 4% high and 24% (8 cases, and 2 with no value); Tauc gap 22% low and 29% (27 cases). Over amorphous materials of all sorts, they were 1% high and 2% for 50 bond lengths, and 1% high and 13% for 53 coordination numbers. Between like materials the Tauc gap did no better than predicting no change. There were too few cases to judge dielectric constant κ. No formation energy or thermal conductivity was compared.", "properties": {"density": {"bar": "met", "least_change_taken_as_resolved": "10%"}, "Young's modulus": {"bar": "missed, with an error in a change of 20%, against a bar of 13% and 44% for predicting no change", "least_change_taken_as_resolved": "22%"}, "refractive index": {"bar": "missed, with an error in a change of 11%, against a bar of 3.5% and 22% for predicting no change", "least_change_taken_as_resolved": "13%"}, "mean bond length": {"bar": "missed, with an error in a change of 2.7% among films, against a bar of 2% and 22% for predicting no change", "least_change_taken_as_resolved": "4%"}, "mean coordination number": {"bar": "missed, with an error in a change of 13% (15% among films), against a bar of 10% and 69% for predicting no change", "least_change_taken_as_resolved": "17%"}}, "failed": {"Tauc gap, between like materials": "an error in a change of 29%, against a bar of 9% and 24% for predicting no change"}}, "atoms_in_the_cell": {"As": 30, "Se": 45, "Te": 25}, "density_g_per_cm3": 4.663, "youngs_modulus_gpa": 13.065, "mean_coordination": 2.34, "mean_bond_length_angstrom": 2.509, "formation_energy_ev_per_atom": 0.018, "bulk_modulus_gpa": 12.887, "shear_modulus_gpa": 4.908, "failures": [], "structure_from_the_learned_potential": {"cubic_cell_side_angstrom": 14.616, "positions_angstrom": {"As": [[2.342, 4.044, 9.722], [4.763, 10.925, 13.398], [0.73, 1.305, 11.793], [13.131, 5.169, 4.128], [12.633, 3.062, 7.179], [5.913, 1.532, 10.011], [0.458, 9.107, 9.877], [8.441, 4.494, 1.273], [3.474, 11.928, 3.628], [9.376, 8.091, 8.033], [12.138, 13.531, 12.728], [11.203, 9.745, 11.983], [5.012, 6.569, 6.262], [13.702, 12.182, 11.264], [9.914, 2.673, 3.396], [9.341, 1.409, 11.389], [11.605, 5.493, 14.594], [1.216, 10.704, 6.678], [12.692, 3.539, 10.652], [1.415, 4.894, 2.618], [4.132, 8.311, 10.971], [2.161, 9.411, 0.419], [6.283, 5.872, 9.208], [7.134, 13.082, 12.119], [4.575, 12.578, 6.697], [8.635, 4.623, 12.385], [14.532, 7.126, 12.887], [10.432, 10.632, 5.427], [4.854, 1.394, 5.253], [9.912, 10.724, 1.948]], "Se": [[11.296, 8.948, 6.9], [5.911, 0.491, 3.212], [5.584, 11.547, 4.745], [12.827, 7.676, 14.505], [9.751, 3.125, 14.491], [1.55, 5.19, 0.248], [14.173, 2.637, 9.02], [10.055, 6.302, 1.651], [0.876, 9.347, 12.979], [5.693, 8.223, 9.108], [2.961, 7.507, 5.435], [11.507, 11.443, 13.739], [8.947, 10.189, 11.247], [9.348, 13.612, 11.265], [11.055, 4.214, 4.873], [2.458, 7.918, 9.271], [1.694, 12.061, 8.649], [7.191, 5.598, 14.089], [12.257, 7.34, 3.537], [9.104, 9.398, 3.816], [7.942, 6.49, 10.803], [2.529, 2.686, 2.686], [2.662, 11.718, 14.476], [14.483, 2.561, 5.715], [14.272, 3.394, 12.451], [12.011, 10.948, 10.082], [4.432, 8.736, 14.328], [11.552, 1.376, 10.403], [5.816, 0.009, 6.966], [10.572, 6.083, 12.485], [5.702, 13.771, 10.325], [14.481, 8.889, 7.553], [2.745, 13.435, 5.358], [13.524, 7.391, 10.687], [3.265, 3.796, 7.489], [13.703, 4.009, 2.108], [6.691, 0.122, 13.763], [0.449, 0.807, 0.764], [6.453, 8.359, 5.549], [6.615, 2.988, 5.649], [2.584, 1.714, 10.264], [11.63, 1.231, 2.546], [8.182, 2.004, 9.353], [13.827, 11.762, 5.839], [4.055, 10.73, 11.093]], "Te": [[3.664, 6.975, 2.913], [4.783, 2.988, 1.497], [4.306, 13.623, 1.797], [2.405, 1.144, 13.766], [14.385, 12.595, 3.533], [5.477, 5.012, 4.129], [8.884, 12.876, 3.062], [8.552, 11.708, 6.932], [14.356, 13.625, 9.171], [9.672, 0.17, 1.241], [7.705, 10.982, 0.548], [5.882, 2.322, 12.526], [12.852, 5.736, 7.401], [1.36, 4.69, 6.014], [14.005, 13.227, 0.023], [13.916, 10.308, 1.929], [9.087, 1.349, 5.521], [4.082, 5.441, 0.152], [8.282, 6.66, 6.147], [7.796, 9.013, 13.198], [10.517, 13.368, 7.95], [11.537, 14.509, 5.677], [0.005, 8.357, 3.717], [4.552, 4.926, 11.04], [10.453, 5.794, 8.812]]}}, "structure_relaxed_by_dft": {"cubic_cell_side_angstrom": 14.739, "positions_angstrom": {"As": [[2.199, 3.963, 9.745], [5.072, 10.698, 13.378], [0.983, 1.214, 11.962], [13.174, 5.536, 4.429], [12.694, 3.053, 7.319], [5.923, 1.718, 10.105], [0.325, 9.405, 9.915], [8.615, 4.65, 1.388], [3.951, 11.718, 3.583], [8.993, 7.304, 7.583], [12.405, 13.516, 12.857], [10.989, 9.926, 11.973], [5.196, 6.475, 6.158], [13.625, 12.066, 11.189], [10.203, 2.833, 3.376], [9.37, 1.505, 11.682], [11.636, 5.673, 14.594], [1.142, 10.743, 6.697], [12.864, 3.451, 10.851], [1.122, 5.305, 2.658], [3.997, 8.364, 10.762], [2.361, 9.281, 0.28], [6.161, 5.695, 9.501], [7.045, 13.468, 12.387], [4.945, 12.561, 6.757], [8.501, 4.833, 12.619], [14.462, 7.287, 12.954], [10.593, 10.567, 5.884], [4.842, 1.196, 5.112], [10.211, 10.881, 2.148]], "Se": [[10.928, 8.678, 7.36], [6.124, 0.317, 3.244], [6.021, 11.582, 4.824], [12.801, 7.903, 14.585], [9.812, 3.309, 14.615], [1.412, 5.346, 0.271], [14.196, 2.439, 9.155], [10.249, 6.439, 1.687], [0.976, 9.344, 13.015], [5.485, 7.94, 8.855], [3.173, 7.516, 5.423], [11.678, 11.421, 13.801], [8.677, 10.48, 11.529], [9.326, 13.831, 11.61], [11.179, 4.333, 5.091], [2.256, 8.181, 9.1], [1.78, 12.119, 8.66], [7.184, 5.777, 14.454], [12.454, 7.818, 3.999], [9.311, 9.642, 4.06], [7.619, 6.675, 11.085], [2.041, 2.888, 2.834], [2.99, 11.544, 14.56], [14.555, 2.648, 5.8], [14.612, 3.287, 12.531], [11.67, 11.227, 10.076], [4.571, 8.491, 14.173], [11.555, 1.395, 10.624], [5.861, 0.05, 6.975], [10.411, 6.318, 12.599], [5.692, 14.105, 10.514], [14.153, 9.341, 7.681], [3.004, 13.046, 5.364], [13.449, 7.795, 10.783], [3.259, 3.841, 7.574], [13.552, 4.564, 2.248], [6.801, 0.551, 13.895], [0.641, 0.474, 0.681], [6.683, 8.051, 5.139], [6.465, 2.947, 5.468], [2.62, 1.647, 10.207], [11.967, 1.407, 2.566], [8.227, 2.111, 9.619], [14.065, 12.002, 5.69], [4.344, 10.736, 11.051]], "Te": [[3.719, 7.039, 2.857], [4.308, 2.946, 1.815], [4.561, 13.598, 1.819], [2.71, 1.11, 13.957], [0.228, 12.796, 3.47], [5.594, 4.964, 3.852], [9.306, 13.094, 3.24], [8.759, 11.966, 7.145], [14.559, 13.606, 9.271], [10.026, 0.228, 1.359], [7.942, 11.074, 0.824], [5.656, 2.575, 12.594], [12.933, 5.683, 7.784], [1.3, 4.735, 6.167], [14.608, 13.056, 14.316], [14.308, 10.558, 1.846], [9.316, 1.415, 5.429], [3.963, 5.363, 0.216], [8.58, 6.272, 5.183], [7.901, 9.13, 13.562], [10.645, 13.742, 8.076], [11.739, 0.041, 5.776], [0.153, 8.512, 3.629], [4.218, 5.039, 11.21], [10.432, 5.597, 8.958]]}}, "run_times": ["melt and quench on a learned NEP in LAMMPS, and an anneal on PET-MAD-S 1.6, 6 runs (100 atoms): 1,150 to 1,280 s each on 4 vCPUs (AMD EPYC).", "r²SCAN+rVV10 relaxation in VASP, 6 runs (100 atoms): 645 to 2,095 s each on 16 vCPUs (AMD EPYC, Intel Xeon).", "r²SCAN response to a field in VASP, with no result, 3 runs: 89 to 127 s each on 16 vCPUs (AMD EPYC, Intel Xeon).", "r²SCAN+rVV10 elastic constants in VASP, 6 runs (100 atoms): 1,055 to 1,760 s each on 16 vCPUs (AMD EPYC).", "HSE06 levels in VASP, 4 runs (100 atoms): 193 to 261 s each on 16 vCPUs (AMD EPYC, Intel Xeon).", "r²SCAN optical spectrum in VASP, 4 runs (100 atoms): 380 to 667 s each on 16 vCPUs (AMD EPYC, Intel Xeon).", "r²SCAN response to a field in VASP (100 atoms): 1,160 s on 16 vCPUs (Intel Xeon).", "r²SCAN+rVV10 force constants in VASP (100 atoms): 430 s on 16 vCPUs (Intel Xeon)."]}